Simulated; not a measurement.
{"material": "amorphous SiO₂/largely crystalline HfO₂ with an oxide layer of 50% Ta and 50% Y", "family": "dipole layers between amorphous silica and largely crystalline hafnia", "design": {"dopant": "Y", "codopant": "Ta", "share": 50}, "added_cations_1e14_per_cm2": {"Ta": 3.63, "Y": 3.63}, "method": "Learned potentials made this structure. NEP89 quenched the two films, and PET-MAD relaxed them, and then, with every mass set to 25 u, melted the middle of the stack at 5000 K, held it at 3200 K for 4.5 ps, cooled it to 1400 K in 9 ps and then to 100 K, and relaxed it. r²SCAN at 500 eV (PAW, Γ point, dipole correction) then relaxed it for up to 12 steps, towards 0.12 eV/Å. Atoms tagged 0 stayed where the potentials put them, and those tagged 2 moved as one body. The undoped stacks' and crystalline oxides' values were calculated beforehand in the DFT code, with the same PAW files. A threshold shift is the vacuum step of a blank, which is the same stack with a layer of HfO₂, less this stack's.", "check_against_measurements": "This method missed its check: for six elements, differences between mean shifts were 0.32 V off, where 0.25 was allowed and predicting no change gives 0.44. That supports a large change's direction, and not its size. The other quantities are unchecked. Measured with Y alone, in other stacks: −0.14 V for 0.1 nm of its oxide, and −0.22 V for 0.7 nm (Zheng et al., IEEE Transactions on Electron Devices, 2022).", "limits": "There is no silicon channel, gate metal or fixed charge, and the layer was put at the interface by hand. The potentials have no explicit long-range electrostatics. PET-MAD's energies favour large dipoles more than r²SCAN's do, so it probably exaggerates differences between layers. The slab's free faces can set its gap. The melt's height is fixed by an assumed volume for each oxide, which the added thickness mostly repeats.", "note": "This is one small glass. Its step scatters from glass to glass by 0.6 to 1.2 V, depending on the layer, so only the mean of many is a prediction. A state's shares are as the DFT code divides it among the atoms, and another division would give other shares.", "zero_of_the_shifts": "The blank only adds HfO₂ to HfO₂, which should shift nothing, yet its vacuum step lies 0.26 ± 0.05 V from that of the stack with no layer, for an unknown cause. So the zero of these shifts is unsure by about that much, and those from the blank were mostly more negative than the measured ones. This layer's mean shift is negative from the blank and positive from the stack with no layer, so the calculation doesn't show which way it moves a threshold.", "threshold_shift_of_all_cells_V": {"mean": -0.255, "standard_error": 0.076, "cells": 125, "mean_from_the_stack_with_no_layer": 0.014}, "r2SCAN": {"vacuum_step_hafnia_less_silica_eV": -1.088, "slab_gap_eV": 4.103, "highest_filled_state_shares": {"O": 0.95, "Si": 0.0, "Hf": 0.05, "Y": 0.0, "Ta": 0.0}, "lowest_empty_state_shares": {"O": 0.33, "Si": 0.01, "Hf": 0.1, "Y": 0.01, "Ta": 0.55}, "threshold_shift_V": -0.538, "largest_force_left_eV_per_angstrom": 0.254, "dopants": {"Ta": {"effective_coordination_number": 4.76, "oxygen_bond_angstrom": 1.933, "share_of_its_oxygens_on_Si": 0.32, "share_of_its_oxygens_on_Hf": 0.58}, "Y": {"effective_coordination_number": 5.11, "oxygen_bond_angstrom": 2.257, "share_of_its_oxygens_on_Si": 0.48, "share_of_its_oxygens_on_Hf": 0.43}}, "Si_O_Si_bridges": 42, "oxygens_on_one_Si": 12, "O_O_bonds": 0}, "structure_from_the_learned_potentials": {"cell_angstrom": [10.5, 10.5, 30.0], "elements": "O Si O O O O O O O O O O O Si Si Si O O Si Si O O O O Si Si O Si Si O Si O Si O O O O Si O Si Si O O O Si O O O O O Si O O O O O O O Si O Si O Si O O Si Si Si Si O O O O Hf O O O Hf O O O Hf O O Hf O O Hf Hf O O Hf O O O O Hf O O O O Hf Hf O Hf O Hf Hf O Hf O O O Hf O O Hf O O Hf O O O Hf Hf O Hf O O O O Hf Hf O O Hf O O O O O Hf O O O O O Y O O O Y Y Ta O O Ta Ta Ta O O O O O Y O O O", "tags": "100110001110111100110010000011100110110001111101011010011110000111001100121121222111221122211111122121222221211212221121221121112212211221112221111111111111111111111111", "positions_angstrom": [[8.519, 9.748, 12.52], [8.002, 7.991, 6.288], [7.133, 3.147, 7.659], [7.97, 6.536, 9.739], [1.498, 6.385, 10.973], [8.863, 3.274, 5.751], [6.727, 7.056, 5.901], [1.797, 2.548, 8.738], [0.97, 5.67, 13.547], [7.011, 3.414, 16.759], [7.046, 4.742, 14.445], [3.029, 1.208, 6.824], [0.519, 10.033, 11.672], [9.727, 9.066, 11.651], [8.99, 2.437, 13.641], [6.043, 4.02, 15.463], [7.755, 9.486, 5.626], [6.931, 1.698, 5.402], [4.628, 4.878, 11.455], [3.724, 7.788, 12.24], [6.109, 5.636, 8.034], [7.339, 0.576, 7.763], [0.63, 4.338, 9.832], [2.779, 5.827, 8.64], [5.842, 5.8, 6.447], [6.678, 1.872, 8.529], [9.803, 2.257, 8.207], [6.895, 0.259, 6.204], [4.781, 8.948, 9.707], [1.749, 3.433, 15.011], [0.593, 4.478, 14.584], [10.271, 7.116, 8.419], [10.006, 3.238, 6.888], [2.267, 7.844, 12.933], [5.848, 1.034, 12.526], [5.298, 10.439, 6.206], [5.841, 5.326, 10.522], [6.487, 2.313, 11.749], [10.113, 4.796, 7.334], [2.876, 5.554, 7.04], [8.895, 7.682, 9.078], [6.84, 2.123, 10.146], [5.241, 3.446, 12.063], [3.628, 8.341, 10.694], [1.077, 6.853, 12.462], [10.136, 1.308, 13.265], [8.03, 8.326, 7.873], [3.229, 4.428, 10.76], [1.516, 6.285, 6.455], [5.128, 7.885, 15.902], [0.698, 1.116, 12.006], [4.183, 9.732, 8.372], [5.901, 9.644, 10.689], [0.881, 2.665, 6.239], [4.234, 6.1, 6.316], [9.239, 8.818, 10.146], [2.168, 1.536, 12.366], [4.662, 8.849, 13.011], [2.014, 5.218, 9.987], [3.01, 3.944, 6.847], [10.464, 6.344, 6.995], [6.355, 4.455, 5.632], [4.367, 0.51, 7.41], [9.774, 3.797, 13.929], [0.038, 1.922, 10.742], [6.395, 6.333, 9.418], [2.219, 2.569, 7.158], [7.271, 3.165, 6.046], [0.363, 2.762, 9.43], [5.587, 7.684, 9.17], [9.401, 7.14, 5.989], [5.075, 1.674, 8.312], [2.228, 6.962, 16.114], [9.155, 10.18, 24.17], [2.21, 7.03, 18.826], [4.809, 7.317, 18.638], [5.655, 8.717, 22.776], [9.531, 3.305, 20.04], [2.155, 0.94, 22.59], [2.156, 3.465, 22.778], [7.405, 0.974, 24.546], [0.234, 7.213, 16.344], [8.609, 5.257, 19.684], [0.406, 2.047, 20.929], [7.404, 7.598, 23.066], [3.903, 6.224, 24.537], [5.943, 4.874, 19.147], [4.082, 3.551, 19.304], [2.155, 10.182, 24.171], [3.906, 9.032, 24.598], [9.153, 0.934, 22.587], [8.408, 0.402, 20.662], [0.49, 9.26, 16.259], [3.827, 5.13, 20.548], [3.669, 2.443, 20.97], [0.763, 4.458, 19.794], [8.463, 1.721, 16.996], [3.905, 0.974, 24.541], [2.155, 8.715, 22.779], [3.174, 4.601, 17.801], [5.656, 6.191, 22.585], [2.225, 1.155, 20.384], [3.905, 2.349, 23.071], [9.155, 3.46, 22.781], [5.655, 4.934, 24.167], [7.402, 3.784, 24.596], [3.903, 7.601, 23.068], [10.338, 9.984, 18.02], [7.404, 9.032, 24.593], [3.84, 6.389, 17.022], [7.87, 2.402, 20.903], [0.406, 3.781, 24.596], [7.739, 6.291, 17.13], [5.656, 10.183, 24.17], [9.156, 8.711, 22.778], [0.402, 6.222, 24.546], [9.212, 7.296, 20.009], [3.981, 10.449, 20.129], [9.158, 6.184, 22.585], [3.249, 8.693, 19.246], [2.149, 6.189, 22.587], [3.906, 3.784, 24.596], [0.016, 1.485, 16.98], [1.927, 5.898, 20.441], [0.404, 7.595, 23.072], [9.997, 7.666, 18.161], [5.461, 6.495, 20.39], [0.437, 7.237, 20.963], [0.406, 9.031, 24.598], [7.404, 6.225, 24.538], [9.179, 1.253, 19.065], [2.154, 4.933, 24.169], [7.404, 2.347, 23.072], [1.585, 9.988, 19.234], [6.739, 10.177, 19.883], [0.405, 2.346, 23.07], [5.655, 3.466, 22.776], [6.79, 9.627, 14.616], [8.398, 1.695, 14.976], [7.287, 7.399, 20.807], [5.658, 0.94, 22.589], [9.155, 4.932, 24.17], [0.403, 0.972, 24.542], [3.852, 7.694, 20.95], [6.942, 7.629, 12.746], [9.401, 9.341, 19.917], [6.271, 0.529, 17.075], [7.057, 6.837, 14.902], [7.899, 2.665, 12.467], [4.253, 9.716, 17.718], [9.174, 7.656, 15.114], [1.296, 3.36, 17.19], [9.234, 9.843, 14.846], [7.542, 4.809, 18.077], [2.531, 2.234, 18.714], [4.006, 0.14, 14.977], [5.289, 9.766, 15.877], [5.413, 0.414, 18.851], [6.475, 9.366, 12.535], [4.276, 6.214, 12.35], [5.55, 2.233, 18.954], [5.296, 5.298, 16.172], [10.189, 7.682, 12.368], [0.15, 5.115, 16.051], [3.904, 1.832, 13.592], [8.621, 10.201, 16.944], [9.117, 3.509, 18.034], [5.05, 2.893, 15.004]]}, "structure_after_r2SCAN": {"cell_angstrom": [10.5, 10.5, 30.0], "elements": "O Si O O O O O O O O O O O Si Si Si O O Si Si O O O O Si Si O Si Si O Si O Si O O O O Si O Si Si O O O Si O O O O O Si O O O O O O O Si O Si O Si O O Si Si Si Si O O O O Hf O O O Hf O O O Hf O O Hf O O Hf Hf O O Hf O O O O Hf O O O O Hf Hf O Hf O Hf Hf O Hf O O O Hf O O Hf O O Hf O O O Hf Hf O Hf O O O O Hf Hf O O Hf O O O O O Hf O O O O O Y O O O Y Y Ta O O Ta Ta Ta O O O O O Y O O O", "tags": "100110001110111100110010000011100110110001111101011010011110000111001100121121222111221122211111122121222221211212221121221121112212211221112221111111111111111111111111", "positions_angstrom": [[8.411, 9.954, 12.453], [8.002, 7.991, 6.288], [7.133, 3.147, 7.659], [7.963, 6.551, 9.752], [1.404, 6.518, 10.877], [8.863, 3.274, 5.751], [6.727, 7.056, 5.901], [1.797, 2.548, 8.738], [0.841, 5.779, 13.392], [6.649, 3.713, 16.47], [6.443, 5.254, 14.317], [3.029, 1.208, 6.824], [0.395, 10.184, 11.766], [9.616, 9.202, 11.637], [8.814, 2.718, 13.592], [5.586, 4.405, 15.358], [7.755, 9.486, 5.626], [6.931, 1.698, 5.402], [4.56, 4.996, 11.465], [3.652, 7.881, 12.206], [6.109, 5.636, 8.034], [7.339, 0.576, 7.763], [0.619, 4.374, 9.812], [2.779, 5.827, 8.64], [5.842, 5.8, 6.447], [6.678, 1.872, 8.529], [9.803, 2.257, 8.207], [6.895, 0.259, 6.204], [4.765, 8.979, 9.694], [1.334, 3.724, 15.069], [0.293, 4.819, 14.554], [10.271, 7.116, 8.419], [10.006, 3.238, 6.888], [2.18, 7.956, 12.854], [5.831, 1.184, 12.493], [5.298, 10.439, 6.206], [5.771, 5.414, 10.522], [6.434, 2.452, 11.678], [10.113, 4.796, 7.334], [2.876, 5.554, 7.04], [8.895, 7.682, 9.078], [6.829, 2.172, 10.12], [5.163, 3.527, 11.987], [3.592, 8.374, 10.644], [0.975, 6.995, 12.365], [10.0, 1.611, 13.266], [8.03, 8.326, 7.873], [3.147, 4.533, 10.811], [1.516, 6.285, 6.455], [4.929, 8.139, 15.875], [0.554, 1.279, 12.031], [4.183, 9.732, 8.372], [5.815, 9.795, 10.636], [0.881, 2.665, 6.239], [4.234, 6.1, 6.316], [9.217, 8.877, 10.111], [2.027, 1.707, 12.361], [4.583, 8.966, 12.951], [1.962, 5.299, 9.981], [3.01, 3.944, 6.847], [10.464, 6.344, 6.995], [6.355, 4.455, 5.632], [4.367, 0.51, 7.41], [9.436, 4.143, 13.948], [-0.061, 2.004, 10.714], [6.39, 6.364, 9.409], [2.219, 2.569, 7.158], [7.271, 3.165, 6.046], [0.354, 2.803, 9.408], [5.619, 7.737, 9.186], [9.401, 7.14, 5.989], [5.075, 1.674, 8.312], [1.959, 7.425, 15.972], [8.535, 10.826, 24.039], [1.555, 7.658, 18.623], [4.228, 7.812, 18.539], [5.035, 9.362, 22.646], [8.894, 3.899, 19.934], [1.535, 1.585, 22.459], [1.536, 4.111, 22.648], [6.786, 1.62, 24.415], [0.006, 7.641, 16.45], [7.918, 5.741, 19.541], [-0.173, 2.664, 20.786], [6.784, 8.244, 22.936], [3.283, 6.87, 24.407], [5.361, 5.397, 19.146], [3.53, 4.117, 19.231], [1.536, 10.828, 24.041], [3.286, 9.678, 24.467], [8.533, 1.58, 22.456], [7.822, 0.927, 20.567], [0.204, 9.673, 16.389], [3.196, 5.705, 20.466], [3.112, 2.994, 20.863], [0.103, 5.136, 19.73], [8.018, 2.089, 16.89], [3.285, 1.62, 24.411], [1.535, 9.361, 22.648], [2.592, 5.164, 17.765], [5.036, 6.837, 22.454], [1.636, 1.716, 20.286], [3.285, 2.995, 22.94], [8.535, 4.106, 22.651], [5.035, 5.579, 24.036], [6.782, 4.43, 24.466], [3.284, 8.246, 22.938], [9.766, 10.332, 18.078], [6.784, 9.678, 24.462], [3.498, 6.806, 16.93], [7.264, 2.96, 20.759], [-0.214, 4.427, 24.466], [7.361, 6.638, 16.997], [5.036, 10.829, 24.039], [8.537, 9.357, 22.648], [-0.218, 6.868, 24.416], [8.584, 7.719, 19.941], [3.419, 11.042, 19.888], [8.538, 6.83, 22.455], [2.708, 9.26, 19.062], [1.529, 6.834, 22.457], [3.286, 4.429, 24.465], [-0.475, 1.906, 16.917], [1.33, 6.543, 20.3], [-0.215, 8.24, 22.941], [9.425, 8.113, 18.131], [4.861, 7.018, 20.306], [-0.165, 7.84, 20.854], [-0.214, 9.677, 24.467], [6.784, 6.871, 24.407], [8.615, 1.662, 18.956], [1.535, 5.578, 24.039], [6.784, 2.993, 22.941], [1.008, 10.52, 19.233], [6.128, 10.802, 19.796], [-0.214, 2.992, 22.94], [5.035, 4.112, 22.645], [6.62, 9.794, 14.556], [8.1, 1.962, 14.837], [6.659, 7.959, 20.694], [5.038, 1.586, 22.459], [8.535, 5.577, 24.039], [-0.217, 1.618, 24.411], [3.217, 8.292, 20.791], [6.909, 7.828, 12.608], [8.723, 9.784, 19.865], [5.911, 0.94, 16.956], [6.975, 7.267, 14.797], [7.807, 2.94, 12.357], [3.852, 10.158, 17.537], [9.057, 8.053, 15.081], [0.772, 3.76, 17.14], [9.11, 10.246, 14.843], [6.856, 5.188, 17.868], [1.999, 2.767, 18.641], [3.886, 0.356, 14.796], [5.09, 10.029, 15.816], [4.87, 0.988, 18.659], [6.379, 9.552, 12.476], [4.202, 6.32, 12.361], [4.96, 2.82, 18.629], [4.999, 5.457, 16.505], [10.081, 7.81, 12.325], [-0.163, 5.589, 15.946], [3.842, 2.013, 13.398], [8.213, 10.545, 16.806], [8.494, 3.953, 17.951], [4.497, 3.405, 14.827]]}, "run_times": ["melt and quench of 2 cells with the learned potential PET-MAD, 64 runs (168 atoms): 2,266 to 6,217 s each on 4 vCPUs (AMD EPYC, Intel Xeon).", "r²SCAN relaxation, 128 runs (168 atoms): 132 to 744 s each on 16 vCPUs (AMD EPYC, Intel Xeon).", "HSE06 single point, 4 runs (168 atoms): 416 to 631 s each on 16 vCPUs (AMD EPYC)."]}